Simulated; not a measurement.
{"formula": "Ta3W", "space_group": "P4/mmm", "property": "orbital make-up of the electronic states", "method": {"name": "r²SCAN, with Löwdin's projections of the states", "program": "our DFT code", "known_error": "In our tests on 61 crystals, our DFT code and VASP agreed within 0.05 eV on a centre and 1 point on a share nine times in ten, but another choice of orbitals often changes a share by 10 to 60% of itself, and typically moves a centre by 0.1 eV, or by 0.3 for an early metal's d and 0.7 for a metal's p."}, "notes": ["Our DFT code projects the states on free atoms' orbitals, made orthogonal by Löwdin's method, and our own script averages over energy, so counts and shares are approximate.", "A shell's centre is the mean energy of the middle 80% of its filled states, over all its element's atoms, and its marks are the means around their 10% and 90% points. Its count includes its share of the bonds, so a formally empty shell has one too.", "Energies are from the Fermi level, and states are counted down to −17 eV. A shell may have gaps between its marks, so its centre is a mean and needn't be a level. Weight in a distant band can pull a mark far out, and the centre too.", "Densities of states are of both spins, and are converged to about 5%, except beside narrow peaks and in dips. Those at the Fermi level are averaged over about 0.1 eV, so beside a steep edge they take in its tail.", "The rest of the states lies in shells that aren't named, such as most elements' outer s, or in no orbital, as between the atoms. Most metals' empty p shells aren't projected on, so their neighbours' counts and shares take in part of that weight.", "These states are calculated without spin–orbit coupling, which would split Ta 5d and W 5d."], "caution": "The crystal's structure or ground state is in some doubt; see the notes after the results.", "values": {"filled_shells": {"Ta 5d": {"electrons_per_atom": 4.0, "centre_eV": -1.88, "lower_mark_eV": -4.0, "upper_mark_eV": -0.4}, "W 5d": {"electrons_per_atom": 5.0, "centre_eV": -1.95, "lower_mark_eV": -3.9, "upper_mark_eV": -0.5}}, "states_at_the_fermi_level_per_eV_per_atom": 0.99, "mean_states_per_eV_per_atom_in_ranges_from_the_fermi_level": {"−1.5 to 0 eV": 1.34, "−0.3 to 0 eV": 1.2, "0 to 0.3 eV": 0.92, "0 to 1.5 eV": 0.49}, "shares_at_the_fermi_level_percent": {"Ta 5d": 68, "W 5d": 18, "the rest": 15}, "states_at_the_fermi_level_per_eV_per_atom_of_its_element": {"Ta 5d": 0.9, "W 5d": 0.7}}, "structure": {"cell": {"a": 4.615, "c": 3.265}, "sites": [["Ta", "1a", 0, 0, 0], ["Ta", "2e", 0, 0.5, 0.5], ["W", "1c", 0.5, 0.5, 0]], "relaxed_in": "r²SCAN", "starting_structure": "a calculated one from the Alexandria database"}, "ground_state": {"method": "r²SCAN", "program": "our DFT code", "energy_above_hull_meV_per_atom": 28, "magnetic_order": "none"}, "notes_on_the_results": {"notes": ["Within 1.5 eV of the Fermi level the density of states, per eV and atom and averaged over about 0.1 eV, is highest (1.59) at −0.55 eV. It stays above half of that from −2.08 to +0.33 eV. Within 1.5 eV of the Fermi level it is lowest (0.27) at +0.85 eV.", "The remaining notes are on the crystal's structure and ground state.", "The crystal lies 28 meV per atom above another structure of this formula, one from Alexandria in space group Immm."]}, "run_times": {"this_property": ["Our DFT code, r²SCAN single point with density of states (4 atoms, 704 k-points, 3,920-point k-mesh for the density of states): 27 s on 4 vCPUs (AMD EPYC)."]}}